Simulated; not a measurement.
{"formula": "Cs3AuCl2", "space_group": "Immm", "property": "Mössbauer parameters", "of": {"nucleus": "197Au"}, "method": {"name": "r²SCAN+rVV10", "program": "dft", "known_error": "Those of linear gold(I) were 11 to 38% too small, and those of square-planar gold(III) up to 1.9 mm/s off, most of all where the measured one is near zero."}, "notes": ["Spin–orbit coupling is left out, which can move the gradients at and beside Au. In our tests it moved some heavy elements' by next to nothing, and Bi's in Bi₂Se₃ by over half.", "The line was fitted to shifts from −1.47 to +2.45 mm/s, so one outside that range may be further off.", "The remaining notes are on the crystal's structure and ground state.", "In our tests on compounds of Rh, Ir, Pd, Pt or Au with oxygen or a halogen, the gap in r²SCAN+rVV10 was typically 30 to 50% narrower than HSE06's, which may itself be too wide.", "With spin–orbit coupling a gap in r²SCAN+rVV10 is usually too narrow, so it needn't be nearer the real one than the gap without."], "values": {"sites": {"Au": {"isomer_shift_mm_per_s": null, "quadrupole_splitting_mm_per_s": 0.09, "Vzz_1e21_V_per_m2": 0.84, "asymmetry": 0.5, "Vzz_axis": "along c"}}}, "structure": {"cell": {"a": 4.922, "b": 6.987, "c": 14.907}, "sites": [["Cs", "2a", 0, 0, 0], ["Cs", "4i", 0, 0, 0.3263], ["Au", "2d", 0.5, 0, 0.5], ["Cl", "4j", 0.5, 0, 0.1649]], "relaxed_in": "r²SCAN+rVV10", "starting_structure": "a calculated one from the Alexandria database"}, "ground_state": {"method": "r²SCAN+rVV10", "program": "dft", "energy_above_hull_meV_per_atom": 65, "magnetic_order": "none"}, "notes_on_the_results": {"notes": ["The parameters are for atoms at rest. Velocities are for the γ ray of 77.3 keV. The splitting has the sign of eQVzz, for the ground level's tabulated quadrupole moment Q of +547 mb (Stone, IAEA, INDC(NDS)-0833, 2021).", "At Au the isomer shift comes out as +8.97 mm/s.", "By Löwdin's projections in the DFT code, Au's d orbitals hold 9.82 electrons, and dxy + dx²−y² − (dxz + dyz)/2 − dz² is 0.00, with z along the axis of Vzz. These counts move charge from anions to cations, so they compare only between sites with like neighbours, and to about 0.03 electron. A positive imbalance makes Vzz more positive, but uneven p orbitals, which aren't counted, often outweigh it.", "The isomer shift is against a source in Pt, from the density at the nucleus by a straight line that is fitted to the measured shifts of 12 sites. It misses those by nearly a fifth of their range, so the shift isn't given as a value."]}, "run_times": {"this_property": ["r²SCAN+rVV10 single point with electric field gradients (6 atoms, 144 k-points): 24 s on 4 vCPUs (Intel Xeon).", "r²SCAN+rVV10 single point (6 atoms, 144 k-points): 30 s on 4 vCPUs (Intel Xeon).", "Together these used 3.6 vCPU-minutes."]}}